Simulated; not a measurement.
{"material": "amorphous Sc₀.₇Mg₀.₃O₁.₃₅ on monolayer WS₂", "family": "amorphous insulators on monolayer channels", "design": {"channel": "WS2", "host": "Sc", "guest": "Mg", "share": 0.3, "nitrogen": 0}, "what": "one periodic stack of amorphous Sc₀.₇Mg₀.₃O₁.₃₅ and monolayer WS₂, with two interfaces", "formula": "Mg16Sc38W12H8O77S24", "method": "A stack is periodic, with one perfect trigonal prismatic sheet of 12 formula units between the two faces of a film of the insulator. The film was melted and quenched alone by the learned potential PET-MAD, with every mass set to 25 u, and four hydrogens on each face, which extra anions balance (two H₂O in an oxide). Restraints kept it within 21 Å, the anions apart, and each hydrogen on an anion near its face. That potential, with D3's dispersion, laid the sheet on the film and set the stack's height. Then r²SCAN+rVV10 relaxed its atoms for up to about eight steps at Γ, and r²SCAN at one other k-point lined up the sheet and the film's middle by the potentials at their atoms. The insulator's edges are medians over 6 cells of the glass alone, which PET-MAD quenched and r²SCAN relaxed. They are from PBE0 with 1/ε∞ of exact exchange, in one snapshot of PET-MAD's zero-point and 300 K vibrations. The sheet is cut from the 2H crystal, as r²SCAN+rVV10 relaxes that. Its edges are the free sheet's in HSE06, each moved as spin–orbit coupling moves r²SCAN's. The code is our DFT code, but for the crystal, the spin–orbit shifts and the glass's ε∞, which are VASP's.", "check_against_measurements": {"summary": "This method failed its check, against 20 barriers for holes by photoemission on MoS₂ and WS₂ of one or more layers. A change of insulator was 1.31 eV off (root mean square), where 0.5 was allowed and predicting no change gives 1.28. The values were 1.0 eV off, and the worst, one each of TiO₂ and ZnO, 2.5 eV. Three changes of channel on silica were 0.95 eV off, against 0.57. Six conduction edges by internal photoemission were from 0.4 eV too low to 1.4 eV too high. These figures are from before hydrogen was tethered to the anions in the melt. The channel's gap, which the barrier for electrons subtracts, is unchecked, as are the density, the permittivity and the bonds.", "properties": {}}, "caveats": ["The barriers rest on the dipoles of the film's faces, which the potential and the assumed amount of hydrogen set, and the standard errors leave that out. The potential feels no long-range field, and nothing keeps a film unpolarised. So a stack's barriers are for the film's middle, between faces whose own can differ by 2 eV. An insulator that is grown on a sheet may meet it quite differently, and its screening of the sheet's gap isn't included.", "A stack has a gap if r²SCAN gives it over 0.3 eV at its one k-point. The others are averaged in, and the mean is unsound if they are the majority.", "By our own rule, a cell is partly crystallised if its cations' strongest Bragg peak is over half a perfect crystal's. Glassy ones have 0.15 to 0.4 of it, and some lie between.", "The hybrid's gaps of these glasses can miss those of real films by about 2 eV either way. Silica's is 9.9 eV against a measured 8.9 (Afanas'ev and Stesmans, 2000).", "The quick quench leaves defects in some films, such as molecules of water, or silicon with under four anions."], "this_stack": {"electron_barrier_ev": 2.4, "hole_barrier_ev": 1.355, "r2scan_gap_at_one_k_point_ev": 2.268}, "mean_of_all_stacks": {"electron_barrier_ev": 2.591, "hole_barrier_ev": 1.164, "percent_with_a_gap": 100.0}, "partly_crystallised": false, "strongest_bragg_peak_of_the_cations": 0.197, "closest_pair_across_without_hydrogen": {"atoms": "S–O", "angstrom": 2.72}, "hydrogens_on_no_anion": 0, "oxygens_with_two_or_more_hydrogens": 0, "quench_ps": 15.0, "structure_from_learned_potential": {"lattice_angstrom": [[10.97, 0.0, 0.0], [-5.485, 9.5, 0.0], [0.0, 0.0, 25.352]], "sites_fractional": [["W", 0.1837, 0.6799, 0.0623], ["S", 0.8527, 0.3462, 0.0029], ["S", 0.8499, 0.3469, 0.1246], ["W", 0.3493, 0.0124, 0.0626], ["S", 0.0167, 0.6785, 0.0003], ["S", 0.0166, 0.6805, 0.1236], ["W", 0.1831, 0.1792, 0.0624], ["S", 0.8504, 0.8468, 0.9998], ["S", 0.8521, 0.8486, 0.122], ["W", 0.3496, 0.5128, 0.0621], ["S", 0.0177, 0.1812, 0.0007], ["S", 0.0161, 0.1786, 0.124], ["W", 0.5165, 0.8468, 0.0617], ["S", 0.1831, 0.5127, 0.0009], ["S", 0.1849, 0.5144, 0.1243], ["W", 0.5164, 0.3453, 0.0622], ["S", 0.1844, 0.0138, 0.0003], ["S", 0.1826, 0.0126, 0.124], ["W", 0.6837, 0.6799, 0.0612], ["S", 0.3499, 0.346, 0.001], ["S", 0.3506, 0.3467, 0.1238], ["W", 0.8506, 0.0141, 0.0614], ["S", 0.5165, 0.6795, 0.0002], ["S", 0.5168, 0.6802, 0.1225], ["W", 0.6828, 0.1791, 0.0629], ["S", 0.3497, 0.8467, 0.0004], ["S", 0.3506, 0.8464, 0.1239], ["W", 0.8509, 0.5137, 0.0624], ["S", 0.5158, 0.178, 0.0016], ["S", 0.5164, 0.1798, 0.1242], ["W", 0.0178, 0.8465, 0.0615], ["S", 0.6831, 0.5116, 0.0002], ["S", 0.6833, 0.5137, 0.1232], ["W", 0.0186, 0.3468, 0.0633], ["S", 0.6834, 0.0148, 0.0002], ["S", 0.6838, 0.0122, 0.1235], ["O", 0.3684, 0.1507, 0.5317], ["O", 0.1469, 0.9658, 0.8274], ["Mg", 0.6761, 0.1713, 0.8545], ["O", 0.7878, 0.0252, 0.2975], ["Sc", 0.18, 0.0001, 0.6185], ["O", 0.2982, 0.1911, 0.755], ["O", 0.1961, 0.8046, 0.4762], ["O", 0.126, 0.6352, 0.6877], ["O", 0.144, 0.6784, 0.8042], ["O", 0.0803, 0.4263, 0.7605], ["Sc", 0.7072, 0.8626, 0.349], ["O", 0.513, 0.5318, 0.5191], ["Sc", 0.7122, 0.1478, 0.4339], ["O", 0.3801, 0.8444, 0.3928], ["Mg", 0.3568, 0.0846, 0.708], ["Mg", 0.0005, 0.1686, 0.3105], ["O", 0.9465, 0.7569, 0.7405], ["O", 0.609, 0.1852, 0.3564], ["Sc", 0.5176, 0.9256, 0.758], ["O", 0.9935, 0.372, 0.5951], ["Sc", 0.7645, 0.5851, 0.7686], ["Mg", 0.4206, 0.3772, 0.5802], ["O", 0.7438, 0.7557, 0.4133], ["Mg", 0.755, 0.1806, 0.3179], ["O", 0.5089, 0.0959, 0.4587], ["O", 0.782, 0.7297, 0.6521], ["O", 0.6897, 0.7222, 0.7518], ["Sc", 0.9816, 0.7054, 0.6639], ["O", 0.4352, 0.7612, 0.8054], ["O", 0.97, 0.0605, 0.3839], ["O", 0.0493, 0.9528, 0.4704], ["Sc", 0.8714, 0.903, 0.7281], ["O", 0.2945, 0.6272, 0.6028], ["Sc", 0.496, 0.1571, 0.6071], ["O", 0.672, 0.153, 0.5819], ["Sc", 0.5278, 0.3295, 0.3597], ["Mg", 0.8968, 0.1996, 0.7791], ["Mg", 0.5297, 0.6608, 0.7969], ["O", 0.337, 0.627, 0.5005], ["O", 0.4478, 0.4224, 0.3106], ["O", 0.5454, 0.1153, 0.6823], ["Sc", 0.8693, 0.6837, 0.3731], ["Sc", 0.3728, 0.9492, 0.5128], ["Sc", 0.9931, 0.4243, 0.6873], ["Sc", 0.4491, 0.3885, 0.7563], ["Sc", 0.011, 0.7595, 0.5092], ["Mg", 0.8503, 0.9061, 0.2514], ["O", 0.7097, 0.721, 0.221], ["O", 0.8578, 0.6262, 0.4594], ["O", 0.6607, 0.9444, 0.4136], ["O", 0.9875, 0.5684, 0.3831], ["Sc", 0.1446, 0.0443, 0.3975], ["Sc", 0.9628, 0.4855, 0.8143], ["O", 0.4191, 0.5777, 0.412], ["Sc", 0.6804, 0.2701, 0.7377], ["O", 0.3613, 0.9738, 0.7691], ["O", 0.5358, 0.7005, 0.3167], ["O", 0.1414, 0.3234, 0.6707], ["O", 0.8536, 0.1174, 0.4811], ["Sc", 0.2582, 0.6237, 0.757], ["O", 0.3903, 0.5317, 0.7351], ["O", 0.3439, 0.9443, 0.5922], ["O", 0.5446, 0.3954, 0.435], ["Sc", 0.0604, 0.2282, 0.6028], ["Sc", 0.6344, 0.6, 0.2887], ["O", 0.2182, 0.6194, 0.3247], ["Sc", 0.3331, 0.4483, 0.474], ["Sc", 0.4793, 0.6846, 0.5622], ["O", 0.8555, 0.0711, 0.6053], ["Mg", 0.4364, 0.0392, 0.3845], ["O", 0.8829, 0.2971, 0.8428], ["O", 0.6082, 0.8509, 0.6104], ["O", 0.0854, 0.8469, 0.3707], ["O", 0.9246, 0.3177, 0.2795], ["Sc", 0.7063, 0.0666, 0.655], ["O", 0.8537, 0.5055, 0.6375], ["Mg", 0.1858, 0.137, 0.5102], ["O", 0.6789, 0.1074, 0.7827], ["Mg", 0.6702, 0.5157, 0.6404], ["Sc", 0.4712, 0.7736, 0.4401], ["O", 0.8197, 0.7817, 0.3132], ["Sc", 0.1467, 0.8359, 0.7687], ["O", 0.3469, 0.1908, 0.641], ["Mg", 0.2946, 0.7854, 0.6464], ["O", 0.4158, 0.7701, 0.7], ["O", 0.5648, 0.2718, 0.8053], ["Sc", 0.3488, 0.5192, 0.3401], ["O", 0.9737, 0.0757, 0.7692], ["O", 0.7755, 0.852, 0.5271], ["Sc", 0.15, 0.5165, 0.5434], ["Sc", 0.3658, 0.1049, 0.8289], ["O", 0.7002, 0.9341, 0.7094], ["Sc", 0.7142, 0.0058, 0.5441], ["O", 0.4733, 0.0273, 0.8717], ["Sc", 0.9251, 0.4718, 0.4541], ["O", 0.7535, 0.3185, 0.4885], ["O", 0.8573, 0.4613, 0.7459], ["O", 0.0208, 0.0033, 0.669], ["O", 0.4937, 0.5478, 0.6279], ["Mg", 0.3105, 0.5027, 0.6594], ["Mg", 0.6589, 0.5938, 0.4623], ["Mg", 0.0277, 0.4474, 0.3377], ["O", 0.8756, 0.2792, 0.3878], ["O", 0.0369, 0.0716, 0.2541], ["O", 0.5539, 0.5106, 0.8183], ["Sc", 0.5873, 0.7342, 0.6799], ["O", 0.3998, 0.2584, 0.8843], ["O", 0.1955, 0.8954, 0.6833], ["Sc", 0.8555, 0.9369, 0.455], ["O", 0.8306, 0.2314, 0.6993], ["Sc", 0.1736, 0.7425, 0.3944], ["O", 0.5181, 0.8817, 0.5125], ["Sc", 0.8229, 0.386, 0.5726], ["O", 0.0892, 0.4293, 0.4666], ["O", 0.1383, 0.3482, 0.3507], ["O", 0.6137, 0.4261, 0.7127], ["Sc", 0.5518, 0.2822, 0.4929], ["O", 0.9885, 0.5582, 0.5298], ["Sc", 0.6171, 0.4093, 0.867], ["Mg", 0.1287, 0.1747, 0.7191], ["O", 0.606, 0.366, 0.5779], ["O", 0.8149, 0.5452, 0.8397], ["O", 0.715, 0.5094, 0.3374], ["O", 0.0754, 0.0643, 0.5711], ["Sc", 0.8783, 0.8945, 0.6001], ["O", 0.6864, 0.3015, 0.9108], ["O", 0.338, 0.1385, 0.3708], ["O", 0.0148, 0.8023, 0.5892], ["O", 0.2336, 0.3523, 0.5518], ["Sc", 0.0373, 0.2577, 0.4223], ["O", 0.2067, 0.242, 0.4468], ["H", 0.9309, 0.3326, 0.2421], ["H", 0.2667, 0.6929, 0.2995], ["H", 0.6557, 0.7078, 0.1895], ["H", 0.1252, 0.0889, 0.2395], ["H", 0.0884, 0.0077, 0.8207], ["H", 0.4381, 0.9278, 0.8665], ["H", 0.3449, 0.2484, 0.9153], ["H", 0.7861, 0.3525, 0.9172]]}, "structure_after_r2scan": {"lattice_angstrom": [[10.97, 0.0, 0.0], [-5.485, 9.5, 0.0], [0.0, 0.0, 25.352]], "sites_fractional": [["W", 0.1907, 0.69, 0.0595], ["S", 0.8602, 0.3566, 0.9992], ["S", 0.8574, 0.3573, 0.1219], ["W", 0.357, 0.0233, 0.0599], ["S", 0.0245, 0.6896, 0.9971], ["S", 0.0239, 0.6908, 0.1211], ["W", 0.1904, 0.1896, 0.0596], ["S", 0.858, 0.8575, 0.9965], ["S", 0.8589, 0.8585, 0.1198], ["W", 0.357, 0.5236, 0.0594], ["S", 0.0253, 0.1919, 0.9975], ["S", 0.0235, 0.1888, 0.1216], ["W", 0.5241, 0.8577, 0.0587], ["S", 0.1902, 0.5231, 0.9977], ["S", 0.1919, 0.5245, 0.122], ["W", 0.5238, 0.3558, 0.0593], ["S", 0.1919, 0.0242, 0.9972], ["S", 0.1897, 0.0226, 0.1214], ["W", 0.6911, 0.6904, 0.0585], ["S", 0.3568, 0.357, 0.9981], ["S", 0.3575, 0.3568, 0.1214], ["W", 0.8578, 0.0245, 0.0586], ["S", 0.5233, 0.69, 0.9969], ["S", 0.5241, 0.6911, 0.12], ["W", 0.6903, 0.1902, 0.0597], ["S", 0.3565, 0.857, 0.9974], ["S", 0.3579, 0.8565, 0.1213], ["W", 0.8577, 0.5236, 0.0593], ["S", 0.5225, 0.188, 0.9982], ["S", 0.5238, 0.1902, 0.1218], ["W", 0.0247, 0.8571, 0.0586], ["S", 0.6903, 0.5223, 0.9969], ["S", 0.6906, 0.5237, 0.1206], ["W", 0.0255, 0.3572, 0.0605], ["S", 0.6906, 0.0252, 0.9969], ["S", 0.6911, 0.023, 0.121], ["O", 0.3656, 0.148, 0.5327], ["O", 0.1446, 0.9644, 0.8279], ["Mg", 0.6702, 0.1685, 0.8546], ["O", 0.7887, 0.0237, 0.2976], ["Sc", 0.177, 0.9973, 0.619], ["O", 0.2963, 0.1887, 0.7562], ["O", 0.1916, 0.799, 0.4779], ["O", 0.125, 0.6327, 0.6901], ["O", 0.143, 0.6764, 0.805], ["O", 0.0759, 0.4216, 0.7622], ["Sc", 0.7082, 0.8605, 0.3496], ["O", 0.5081, 0.5246, 0.5189], ["Sc", 0.7083, 0.1441, 0.434], ["O", 0.3787, 0.8406, 0.395], ["Mg", 0.3534, 0.0816, 0.7087], ["Mg", 0.0007, 0.1668, 0.311], ["O", 0.9444, 0.7547, 0.7415], ["O", 0.6077, 0.1797, 0.3577], ["Sc", 0.516, 0.9241, 0.7584], ["O", 0.9909, 0.3695, 0.5964], ["Sc", 0.7628, 0.5824, 0.7693], ["Mg", 0.4172, 0.3722, 0.5807], ["O", 0.742, 0.7522, 0.4135], ["Mg", 0.7553, 0.1796, 0.3184], ["O", 0.5055, 0.0915, 0.4595], ["O", 0.7809, 0.7263, 0.6538], ["O", 0.6873, 0.7189, 0.7529], ["Sc", 0.978, 0.7032, 0.6646], ["O", 0.4344, 0.7603, 0.8063], ["O", 0.9671, 0.0561, 0.3844], ["O", 0.0465, 0.9484, 0.4711], ["Sc", 0.8695, 0.9013, 0.7296], ["O", 0.2928, 0.6249, 0.6039], ["Sc", 0.4934, 0.1533, 0.6078], ["O", 0.6692, 0.1492, 0.5826], ["Sc", 0.5271, 0.325, 0.3593], ["Mg", 0.8969, 0.2001, 0.7811], ["Mg", 0.5291, 0.6598, 0.7986], ["O", 0.335, 0.6252, 0.5016], ["O", 0.4484, 0.4204, 0.3104], ["O", 0.5424, 0.1114, 0.6832], ["Sc", 0.869, 0.6796, 0.3741], ["Sc", 0.3705, 0.9435, 0.5135], ["Sc", 0.9901, 0.4217, 0.6879], ["Sc", 0.4467, 0.3865, 0.7571], ["Sc", 0.0056, 0.755, 0.5101], ["Mg", 0.8519, 0.9043, 0.2532], ["O", 0.7116, 0.7219, 0.2208], ["O", 0.8541, 0.6212, 0.4595], ["O", 0.6607, 0.9408, 0.4144], ["O", 0.987, 0.5654, 0.3841], ["Sc", 0.1426, 0.0419, 0.3981], ["Sc", 0.9622, 0.4852, 0.8156], ["O", 0.418, 0.5725, 0.4132], ["Sc", 0.6784, 0.2678, 0.7382], ["O", 0.3591, 0.9719, 0.77], ["O", 0.5364, 0.6975, 0.3177], ["O", 0.1384, 0.3217, 0.6721], ["O", 0.852, 0.1142, 0.4813], ["Sc", 0.2559, 0.6204, 0.7574], ["O", 0.3891, 0.5299, 0.7356], ["O", 0.3408, 0.9413, 0.5928], ["O", 0.5468, 0.3896, 0.4343], ["Sc", 0.0582, 0.2261, 0.6039], ["Sc", 0.6353, 0.5975, 0.2893], ["O", 0.2198, 0.6163, 0.3266], ["Sc", 0.3255, 0.4443, 0.4753], ["Sc", 0.4775, 0.6806, 0.5632], ["O", 0.8536, 0.0691, 0.6059], ["Mg", 0.4333, 0.0349, 0.3853], ["O", 0.8794, 0.2964, 0.8453], ["O", 0.6095, 0.8468, 0.6112], ["O", 0.0845, 0.8437, 0.3726], ["O", 0.9251, 0.3169, 0.2802], ["Sc", 0.7047, 0.0637, 0.6556], ["O", 0.8518, 0.5018, 0.6392], ["Mg", 0.1817, 0.131, 0.5108], ["O", 0.6781, 0.1057, 0.7836], ["Mg", 0.6675, 0.5115, 0.6413], ["Sc", 0.4728, 0.7698, 0.441], ["O", 0.8209, 0.7792, 0.314], ["Sc", 0.1441, 0.8328, 0.769], ["O", 0.3443, 0.1875, 0.6417], ["Mg", 0.2923, 0.7828, 0.6473], ["O", 0.4144, 0.769, 0.7007], ["O", 0.5638, 0.2685, 0.8069], ["Sc", 0.349, 0.5158, 0.3407], ["O", 0.9721, 0.0743, 0.7712], ["O", 0.7746, 0.8494, 0.5279], ["Sc", 0.1476, 0.5147, 0.5445], ["Sc", 0.3623, 0.1012, 0.8298], ["O", 0.6986, 0.9313, 0.7104], ["Sc", 0.7132, 0.0042, 0.5446], ["O", 0.47, 0.0232, 0.8731], ["Sc", 0.9218, 0.4675, 0.4551], ["O", 0.7508, 0.3128, 0.4893], ["O", 0.8554, 0.4588, 0.7472], ["O", 0.0181, 0.001, 0.6702], ["O", 0.4914, 0.5442, 0.6284], ["Mg", 0.3083, 0.4993, 0.6599], ["Mg", 0.6528, 0.587, 0.461], ["Mg", 0.0284, 0.4455, 0.3387], ["O", 0.8743, 0.2768, 0.3884], ["O", 0.0386, 0.0699, 0.2541], ["O", 0.5501, 0.5075, 0.8198], ["Sc", 0.5851, 0.7304, 0.6812], ["O", 0.3973, 0.2567, 0.8853], ["O", 0.1916, 0.8922, 0.684], ["Sc", 0.853, 0.9334, 0.4557], ["O", 0.8272, 0.2295, 0.6998], ["Sc", 0.1723, 0.7391, 0.3969], ["O", 0.5169, 0.878, 0.5136], ["Sc", 0.8202, 0.3821, 0.5735], ["O", 0.0886, 0.4266, 0.4676], ["O", 0.1377, 0.345, 0.3516], ["O", 0.6116, 0.4235, 0.7139], ["Sc", 0.5495, 0.2786, 0.4935], ["O", 0.9836, 0.5537, 0.5307], ["Sc", 0.6147, 0.4072, 0.8675], ["Mg", 0.1257, 0.1727, 0.7205], ["O", 0.6044, 0.3624, 0.5788], ["O", 0.8118, 0.5421, 0.8406], ["O", 0.7152, 0.5061, 0.3373], ["O", 0.072, 0.0612, 0.572], ["Sc", 0.8739, 0.8909, 0.6011], ["O", 0.6892, 0.3023, 0.9118], ["O", 0.3359, 0.1347, 0.3706], ["O", 0.0115, 0.7994, 0.5901], ["O", 0.2299, 0.3514, 0.5532], ["Sc", 0.0336, 0.2533, 0.4233], ["O", 0.2033, 0.2374, 0.4477], ["H", 0.9319, 0.3329, 0.2429], ["H", 0.2726, 0.6953, 0.3036], ["H", 0.6496, 0.7109, 0.1922], ["H", 0.1276, 0.0852, 0.2417], ["H", 0.0871, 0.0074, 0.8208], ["H", 0.4372, 0.9247, 0.8662], ["H", 0.3272, 0.2684, 0.9035], ["H", 0.7906, 0.3494, 0.9077]]}, "definitions": "The barrier for holes is the channel's valence edge less the insulator's, and that for electrons is the insulator's conduction edge less the channel's. By our own rule, the glass's valence edge passes over one filled level for every 20 anions, which in oxides usually puts it 0.2 to 0.7 eV under the highest, and with nitrogen can put it further. Its conduction edge passes over up to as many empty levels that are spread over fewer than ten atoms.", "run_times": ["r²SCAN and HSE06 on the channel in our DFT code, 2 runs (3 to 12 atoms): 22 to 28 s each on 16 vCPUs (AMD EPYC, Intel Xeon).", "melt, quench and vibrations of the glass with PET-MAD, 6 runs (113 atoms): 2,331 to 2,720 s each on 4 vCPUs (AMD EPYC).", "r²SCAN relaxation of the glass in our DFT code, 6 runs (113 atoms): 90 to 636 s each on 16 vCPUs (AMD EPYC).", "levels of the glass in our DFT code, once with HSE06 and twice with dielectric-dependent PBE0, 6 runs (113 atoms): 336 to 521 s each on 16 vCPUs (AMD EPYC).", "melt and quench of the film with PET-MAD, 16 runs (139 atoms): 885 to 2,662 s each on 4 vCPUs (AMD EPYC, Intel Xeon).", "relaxation of the sheet on the film with PET-MAD and D3, 16 runs (175 atoms): 467 to 805 s each on 4 vCPUs (AMD EPYC).", "r²SCAN+rVV10 relaxation of the stack in our DFT code, 16 runs (175 atoms): 71 to 154 s each on 16 vCPUs (AMD EPYC, Intel Xeon)."]}